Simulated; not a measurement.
{"formula": "K6InSn2", "space_group": "R-3m", "property": "Mössbauer parameters", "of": {"nucleus": "119Sn"}, "method": {"name": "r²SCAN", "program": "dft", "known_error": "In our tests its isomer shifts missed 27 measured ones by 0.12 mm/s on average, and its splittings were typically a quarter off, and too large for tin(II)."}, "notes": ["The parameters are for atoms at rest. Velocities are for the γ ray of 23.87 keV. The splitting has the sign of eQVzz, for the excited level's tabulated quadrupole moment Q of −132 mb (Stone, IAEA, INDC(NDS)-0833, 2021).", "The isomer shift is against CaSnO₃ or SnO₂, from the density at the nucleus by a straight line that is fitted to the measured shifts of 27 sites. How well it ranks similar crystals hasn't been tested.", "Spin–orbit coupling is left out, which can move the gradients at and beside In and Sn. In our tests it moved some heavy elements' by next to nothing, and Bi's in Bi₂Se₃ by over half."], "values": {"sites": {"Sn": {"isomer_shift_mm_per_s": 2.19, "quadrupole_splitting_mm_per_s": -0.81, "Vzz_1e21_V_per_m2": 9.81, "asymmetry": 0, "Vzz_axis": "along c (towards a neighbouring In)"}}}, "structure": {"cell": {"a": 6.304, "c": 33.792}, "sites": [["K", "6c", 0, 0, 0.1895], ["K", "6c", 0, 0, 0.3002], ["K", "6c", 0, 0, 0.4216], ["In", "3a", 0, 0, 0], ["Sn", "6c", 0, 0, 0.0825]], "relaxed_in": "r²SCAN", "starting_structure": "a calculated one from the Alexandria database"}, "ground_state": {"method": "r²SCAN", "program": "dft", "energy_above_hull_meV_per_atom": 0, "magnetic_order": "none"}, "notes_on_the_results": {"notes": ["By Löwdin's projections, Sn's valence shell holds 1.63 s and 3.54 p electrons, of which the p orbital along the axis of Vzz holds 0.99 electrons, and the two across it 1.27 each on average. These counts move charge from anions to cations, so they compare only between sites with like neighbours, and to about 0.03 electron. In our tests such counts followed large changes of a gradient, but not always those of about 10%. In a few test crystals an s electron was worth about +3.6 mm/s of shift, and a p electron −0.4."]}, "run_times": {"this_property": ["r²SCAN single point with electric field gradients, 2 runs (9 atoms): 7 s (1,323 k-points) and 8 s (500 k-points) on 16 vCPUs.", "r²SCAN single point (9 atoms, 256 k-points): 31 s on 4 vCPUs (Intel Xeon).", "Together these used 6.1 vCPU-minutes."]}}